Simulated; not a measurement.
{"formula": "YNiRu2B", "space_group": "P4/mmm", "property": "relaxed structure and formation energy", "method": {"name": "r²SCAN", "program": "dft", "known_error": "On magnetic metals in our tests, it missed measured formation enthalpies by 0.08 eV per atom and volumes by 2% on average. Its competing phases and elements may have used any of our builds. Put on one zero, their energies agreed within 0.13 meV per atom in nine of ten, but about one magnetic run in fifty ended in another state."}, "notes": ["A learned potential took the relaxation's first steps, and DFT finished it. No distortion of lower symmetry was looked for, except any that an order of spins or orbitals brings, so the crystal may be unstable against one.", "The hull is built from a list of measured and predicted phases of these elements, in the same method. Most of those were relaxed by a learned potential and then loosely by DFT, which in a few left the potential's cell as it was.", "In our tests the cohesive energies of 22 transition metals missed by 0.4 eV per atom on average, and a compound carries its elements' errors in proportion.", "The states at the Fermi level are averaged over about 0.1 eV.", "Our list of phases has no other structure of this formula, so none was compared."], "caution": "Some of these results are doubtful; see the notes after them.", "structure": {"cell": {"a": 4.194, "c": 3.951}, "sites": [["Y", "1a", 0, 0, 0], ["Ni", "1c", 0.5, 0.5, 0], ["Ru", "2e", 0, 0.5, 0.5], ["B", "1d", 0.5, 0.5, 0.5]], "relaxed_in": "r²SCAN", "before_relaxation": {"source": "a calculated one from the Alexandria database", "space_group": "P4/mmm", "cell": {"a": 4.223, "c": 3.987}, "sites": [["Y", "1a", 0, 0, 0], ["Ni", "1c", 0.5, 0.5, 0], ["Ru", "2e", 0, 0.5, 0.5], ["B", "1d", 0.5, 0.5, 0.5]]}}, "values": {"formation_energy_eV_per_atom": -0.371, "energy_above_hull_meV_per_atom": 70, "cohesive_energy_eV_per_atom": 5.88, "band_gap_eV": 0.0, "states_at_fermi_level_per_eV_per_atom": 0.66, "unenhanced_sommerfeld_coefficient_mJ_per_K2_per_mol_of_atoms": 1.55, "density_g_per_cm3": 8.62, "volume_Å3_per_atom": 13.9, "magnetic_order": "ferromagnetic", "kind_of_order_is_decided_in_this_method": false, "net_moment_μB_per_formula_unit": 0.48, "dimensions_of_bonding": 3, "is_polar": false, "nearest_neighbours_Å": {"Ni–B": 1.98, "Ru–B": 2.1, "Y–Ru": 2.88}, "neighbours": {"Y": "8 Ru at 2.88 Å and 4 Ni at 2.97 Å [cuboctahedron]", "Ni": "2 B at 1.98 Å (180° apart), 8 Ru at 2.88 Å and 4 Y at 2.97 Å", "Ru": "2 B at 2.10 Å (180° apart), 4 Y at 2.88 Å, 4 Ni at 2.88 Å and 4 Ru at 2.97 Å", "B": "2 Ni at 1.98 Å and 4 Ru at 2.10 Å [BNi₂Ru₄ octahedron]"}, "shortest_distances_of_other_pairs_Å": {"Y–Y": 3.95, "Ni–Ni": 3.95}, "lowest_mixture_of_other_formulas": [{"formula": "YRu2B2", "space_group": "Fddd", "share_of_atoms": 0.375, "formation_energy_eV_per_atom": -0.617, "structure_is_by_analogy": true}, {"formula": "YNi4B", "space_group": "P6/mmm", "share_of_atoms": 0.3, "formation_energy_eV_per_atom": -0.464, "structure_is_from": "the Materials Project"}, {"formula": "YRu2", "space_group": "P6_3/mmc", "share_of_atoms": 0.225, "formation_energy_eV_per_atom": -0.314, "structure_is_from": "the Materials Project"}, {"formula": "Ru", "share_of_atoms": 0.1}], "energy_above_that_mixture_meV_per_atom": 70}, "notes_on_the_results": {"notes": ["The formation energy is relative to hcp Y (ferromagnetic in r²SCAN, unlike the real metal; the moments lower that metal by about 40 meV per Y atom), ferromagnetic fcc Ni, hcp Ru and α-rhombohedral B.", "The magnetic order is undecided, since the lowest states are too close to rank with confidence. DFT often gives a metal weak moments that the real one lacks, so this one's may not be real."]}, "run_times": {"relaxation_and_ground_state": ["The learned potential PET-OMat, first guess at the structure, which DFT may not use (5 atoms): 11 s on 4 vCPUs (AMD EPYC).", "r²SCAN single point, 10 runs: from 7 s (5 atoms, 432 k-points, light settings) to 44 s (10 atoms, 216 k-points, spin-polarised, light settings) on 4 vCPUs (AMD EPYC), summing to 3.0 min.", "r²SCAN single point (10 atoms, 6×6×6 k-mesh, spin-polarised, light settings): 10 s on 16 vCPUs (AMD EPYC).", "r²SCAN relaxation, 2 runs (5 atoms, 4 steps): 15 s (1,296 k-points) and 18 s (588 k-points, spin-polarised) on 4 vCPUs (AMD EPYC).", "r²SCAN single point with band energies (5 atoms, 1,296 k-points, bands at 283 k-points, spin-polarised): 10 s on 16 vCPUs (AMD EPYC).", "Together these used 20 vCPU-minutes."]}}